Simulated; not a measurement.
{"material": "amorphous Al₄₅B₂₅Ba₂₁Si₉ oxide", "family": "silicate glasses and oxynitrides", "design": {"base": "Al", "second": "Ba", "second_percent": 21, "third": "B", "third_percent": 25, "fourth": "Si", "fourth_percent": 9, "nitrogen": 0}, "nominal_atomic_percent": {"Al": 18.44, "B": 10.25, "Ba": 8.61, "O": 59.02, "Si": 3.69}, "method": "The learned potential PET-MAD-S 1.6 cooled 6 melts of about 99 atoms (starting temperature 3700 to 4300 K) at 100 to 120 K/ps, with its pressure corrected to DFT's, to 45% of their starting temperature, and then to 300 K in a few ps. r²SCAN+rVV10 then relaxed each glass's atoms and volume at 0 K. Springs kept the hot anions from pairing. So fast a quench leaves more disorder than a real glass has, and the composition may really crystallise or unmix. VASP then calculated the cells in r²SCAN+rVV10 at one k-point, without spin. A cell counts as relaxed if no force is over 0.15 eV/Å. A learned potential proposes how the ions follow a strain or a field, and directions in which it slides are pinned. That can leave one cell's modulus a fifth too high. The moduli are Voigt's averages, an upper bound. Neighbours are counted within 1.32 times the cation's usual distance to its three nearest anions, and their means are over the cations. The mean bond length averages each kind of bond's median. The formation energy is from the elements' crystals and molecules, whose runs had their own cutoff and k-meshes, with no correction. The electrons' responses are plain r²SCAN's. The spectrum is of independent electrons on a finer mesh, with the empty bands raised by HSE06's shift. Tauc's line is fitted where α is 30,000 to 200,000 per cm, and no gap is given where it ends well below the cells' lowest transitions. The index is at 633 nm, from ε∞ in a finite field, with that spectrum's dispersion.", "check_against_measurements": {"summary": "Against measurements on dense films and bulk glasses of oxides and oxynitrides, this method's mean error, and its root-mean-square error in a change, were: density 1% low and 5% (45 cases); Young's modulus 18% low and 21% (29 cases); index 1% high and 3% (34 cases); dielectric constant κ 3% low and 37% (76 cases); Tauc gap 13% low and 23% (31 cases, and 1 with no value). Over amorphous materials of all sorts, they were 1% high and 2% for 50 bond lengths, and 1% high and 13% for 53 coordination numbers. No formation energy or thermal conductivity was compared.", "properties": {"density": {"bar": "met", "least_change_taken_as_resolved": "12%"}, "Young's modulus": {"bar": "missed, with an error in a change of 21% (23% among films), against a bar of 11% and 64% for predicting no change", "least_change_taken_as_resolved": "26%"}, "refractive index": {"bar": "missed, with an error in a change of 4.1% among films, against a bar of 3.5% and 19% for predicting no change", "least_change_taken_as_resolved": "7%"}, "dielectric constant κ": {"bar": "missed, with an error in a change of 37% (45% among films), against a bar of 15% and 90% for predicting no change", "least_change_taken_as_resolved": "45%"}, "Tauc gap": {"bar": "missed, with an error in a change of 23%, against a bar of 9% and 39% for predicting no change", "least_change_taken_as_resolved": "26%"}, "mean bond length": {"bar": "missed, with an error in a change of 2.7% among films, against a bar of 2% and 22% for predicting no change", "least_change_taken_as_resolved": "4%"}, "mean coordination number": {"bar": "missed, with an error in a change of 13% (15% among films), against a bar of 10% and 69% for predicting no change", "least_change_taken_as_resolved": "17%"}}}, "density_g_per_cm3": {"mean": 3.389, "standard_error": 0.024, "cells": 6}, "youngs_modulus_gpa": {"mean": 67.091, "standard_error": 3.707, "cells": 6}, "refractive_index": {"mean": 1.622, "standard_error": 0.005, "cells": 4}, "static_dielectric_constant": {"mean": 8.382, "standard_error": 0.298, "cells": 4}, "tauc_gap_ev": {"mean": 6.151, "standard_error": 0.063, "cells": 4}, "mean_coordination": {"mean": 4.728, "standard_error": 0.021, "cells": 6}, "mean_bond_length_angstrom": {"mean": 2.083, "standard_error": 0.009, "cells": 6}, "formation_energy_ev_per_atom": {"mean": -3.089, "standard_error": 0.004, "cells": 6}, "reuss_lower_bound_on_youngs_modulus_gpa": 56.108, "neighbours": {"Al": {"O": {"number": 4.193, "median_distance_angstrom": 1.766}}, "B": {"O": {"number": 3.098, "median_distance_angstrom": 1.383}}, "Ba": {"O": {"number": 8.137, "median_distance_angstrom": 2.849}}, "O": {"Al": {"number": 1.306, "median_distance_angstrom": 1.766}, "B": {"number": 0.54, "median_distance_angstrom": 1.383}, "Ba": {"number": 1.186, "median_distance_angstrom": 2.849}, "Si": {"number": 0.251, "median_distance_angstrom": 1.626}}, "Si": {"O": {"number": 4.0, "median_distance_angstrom": 1.626}}}, "spectrum": {"note": "Near and below the gap it includes the defect states that so fast a quench leaves.", "photon_energy_ev": [5.2, 5.7, 6.2, 6.7, 7.2, 7.7, 8.2, 8.7, 9.2], "epsilon_2": [0.002, 0.008, 0.042, 0.121, 0.303, 0.58, 0.999, 1.412, 1.854]}, "notes_on_the_results": {"remarks": ["HSE06's highest filled and lowest empty levels at Γ, which may be a defect's, lie 5.60, 4.54, 5.08, 5.54 eV apart in the cells. It puts the six levels on each side of the gap 1.12 eV further apart, on average, than r²SCAN does.", "Tauc's line is fitted to the cells' mean r²SCAN spectrum of independent electrons, raised by that much, where α is 30,000 to 200,000 cm⁻¹. α first reaches 10,000 cm⁻¹ at 6.35 eV and 100,000 cm⁻¹ at 7.60 eV.", "The cells' own indices are 1.635, 1.626, 1.613, 1.614, and those cells' mean density is 3.411 g/cm³."]}, "run_times": ["melt and quench on the learned potential PET-MAD-S 1.6 (with VASP's single points, to correct its pressure), 6 runs (97 to 102 atoms): 6,298 to 9,281 s each on 4 vCPUs (AMD EPYC).", "r²SCAN+rVV10 relaxation in VASP, 6 runs (97 to 102 atoms): 305 to 1,896 s each on 16 vCPUs (AMD EPYC, Intel Xeon).", "r²SCAN response to a field in VASP, 4 runs (97 to 100 atoms): 1,026 to 2,174 s each on 16 vCPUs (AMD EPYC, Intel Xeon).", "r²SCAN+rVV10 force constants in VASP, 4 runs (97 to 100 atoms): 617 to 788 s each on 16 vCPUs (AMD EPYC).", "r²SCAN+rVV10 elastic constants in VASP, 6 runs (97 to 102 atoms): 808 to 1,312 s each on 16 vCPUs (AMD EPYC).", "HSE06 levels in VASP, 4 runs (97 to 100 atoms): 139 to 230 s each on 16 vCPUs (AMD EPYC, Intel Xeon).", "r²SCAN optical spectrum in VASP, 4 runs (97 to 100 atoms): 572 to 732 s each on 16 vCPUs (AMD EPYC)."]}